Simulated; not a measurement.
{"title": "Diffusion of Pt through hexagonal NbN, by N vacancies", "series": ["Guests in hexagonal NbN, on the N site", "Pt in conducting nitrides, on a non-metal's site"], "method": "Plane-wave PAW DFT in our DFT code, in a neutral periodic cell of the ideal crystal, of fixed size, at 0 K, with no zero-point energy or spin–orbit coupling. The learned potential PET-OMat-S 1.0 proposed starting structures, and gives none of the values. r²SCAN relaxed them with quicker settings: a 2×2×2 k-mesh, a smearing of 0.2 eV, coarser grids, larger cores for a host's late metals, and plane waves that fade out around 390 eV. r²SCAN's energies are single points at those structures, on a 6×6×6 mesh (interpolated from a coarser one) with that cutoff at 570 eV and a search for lower electronic and magnetic states, and are extrapolated from a smearing of 0.1 eV to none. PBEsol, RPBE and optB86b-vdW gave single points on the coarse mesh, with spin only where r²SCAN has moments and with those structures stretched to each one's own lattice, and take r²SCAN's correction for the mesh.", "search": "The potential found 8 forms and tried 36 paths between them. r²SCAN then made 6 relaxations, screened the saddles that could matter by single points, and made 5 climbing-image elastic bands, from bent starts. No saddle's vibrations were calculated. The search allows one vacancy, within 5.2 Å of the guest, and at most one host atom on a wrong site, so it leaves out clusters of vacancies. This is diffusion through the perfect lattice, while in a real film grain boundaries are often much faster.", "definitions": "The migration barrier is the highest saddle of the lowest path found on which the guest can travel without end, over the defect's lowest form. The pair has to travel as a whole, so the vacancy must also get round the guest, or leave it and come back. A binding energy is positive where the two attract. The activation energies are the highest saddle over the lone guest on its site, with and without the cost of making the vacancy, and hold at low temperature while few guests are paired. But where a vacancy costs less than the binding energy, most guests on these sites are paired in equilibrium, so the one with equilibrium vacancies counts from the pair, and equals the migration barrier. Clusters aren't allowed for. A guest that prefers another sort of site has to pay that difference too. A removed host atom goes to a reservoir at either of two limits. Each is where the host meets that pure element (body-centred cubic Nb; N₂ gas) or, if that comes first, where the other element's vacancies cost nothing. Each method has its own limits, which are named as in r²SCAN. These are outer bounds, which ignore antisites, the host's other compounds and any that the guest would form. A relaxation volume is by how much the defect would swell the crystal at a fixed shape (which the bulk modulus also assumes), and directions are on the conventional cell's three axes.", "known_errors": "Against measurements, the main method's activation energies with equilibrium vacancies, taken at a pure element's chemical potential or midway between the two and not at these records' narrower limits, were 51% off on average (2.25 eV, and at worst 101% too high, for Mo in MoSi₂) for 10 cases in TiC, ZrC, NbC, NiAl, MoSi₂, TiSi₂, CoSi₂ and TiN, and 9 were too high. That misses our mark for the values. The other functionals erred alike. The cell's size and the search's limits explain a part. The rest, which wasn't tested, is probably that real samples are off stoichiometry, and diffuse by clusters of defects or along boundaries. So diffusion in a real film may be many decades faster. The barrier wasn't checked apart from the other terms. In tests, a final mesh 1.6 times as dense moved 9 barriers by 0.01 eV on average (0.4% of their size, and 0.03 eV at most), and 21 vacancies' formation energies by 0.03 eV on average (1.4% of their size, and 0.13 eV at most). Cells of twice the size moved 14 barriers by 0.09 eV on average (3.0% of their size, and 0.39 eV at most), and 12 vacancies' formation energies by 0.07 eV on average (2.3% of their size, and 0.29 eV at most). VASP in our DFT code's place moved 7 barriers by 0.01 eV on average (0.3% of their size, and 0.02 eV at most), and 4 vacancies' formation energies by 0.01 eV on average (0.3% of their size, and 0.02 eV at most). The search can miss a lower path or form. Of 53 routes that a test searched again, twice as hard and with other potentials, 4 ended with a saddle or a resting form over 0.1 eV lower, and 2 with one that much higher, by up to 23% of the barrier. Binding energies are less sure in proportion. The denser mesh moved 7 of them by 0.03 eV on average (9% of their size, and 0.06 eV at most), and the larger cells moved 10 by 0.04 eV (10%, and 0.14 eV at most).", "host": {"name": "hexagonal NbN", "structure": "WC type", "space_group": "P-6m2 (187)", "r²SCAN lattice constants, Å": [2.953, 2.953, 2.876], "r²SCAN bulk modulus, GPa": 332, "supercell": "128 sites, at least 11.5 Å from their images", "formation energy, eV per atom": {"r²SCAN": -1.33, "PBEsol": -1.33, "RPBE": -0.95, "optB86b-vdW": -1.34}, "r²SCAN mean Bader charges, e": {"Nb": 1.59, "N": -1.59}, "r²SCAN chemical potentials, in eV from the pure elements'": {"Nb-rich": {"Nb": 0.0, "N": -2.66}, "N-rich": {"Nb": -2.66, "N": 0.0}}}, "values": {"migration barrier, eV": {"r²SCAN": 3.77, "PBEsol": 3.41, "RPBE": 3.34, "optB86b-vdW": 3.43}, "vacancy's formation energy, eV": {"against pure N": {"r²SCAN": 4.62, "PBEsol": 4.63, "RPBE": 3.73, "optB86b-vdW": 4.63}, "Nb-rich": {"r²SCAN": 1.96, "PBEsol": 1.97, "RPBE": 1.82, "optB86b-vdW": 1.96}, "N-rich": {"r²SCAN": 4.62, "PBEsol": 4.63, "RPBE": 3.73, "optB86b-vdW": 4.63}}, "activation energy with equilibrium vacancies, eV": {"Nb-rich": {"r²SCAN": 4.97, "PBEsol": 4.53, "RPBE": 4.36, "optB86b-vdW": 4.61}, "N-rich": {"r²SCAN": 7.63, "PBEsol": 7.19, "RPBE": 6.27, "optB86b-vdW": 7.28}}, "binding energy of the lowest pair, eV": {"r²SCAN": 0.76, "PBEsol": 0.85, "RPBE": 0.8, "optB86b-vdW": 0.78}, "activation energy at a fixed concentration of vacancies, eV": {"r²SCAN": 3.01, "PBEsol": 2.55, "RPBE": 2.54, "optB86b-vdW": 2.65}, "r²SCAN binding energy of a pair 5.11 Å apart, partly with the quicker settings, eV": 0.03, "the path's highest hop that moves the guest": {"in which": "the guest moves 2.65 Å", "its top over the lowest pair, eV": {"r²SCAN": 1.11, "PBEsol": 1.29, "RPBE": 1.12, "optB86b-vdW": 1.22}}, "directions": "That barrier is for travel within the (0 0 1) plane or any equivalent. A vacancy that goes further than 5.2 Å from the guest wasn't tried, and might open more directions at that barrier.", "migration barrier in all three dimensions (an upper bound), eV": {"r²SCAN": 4.25, "PBEsol": 4.15, "RPBE": 3.76, "optB86b-vdW": 4.07}, "agreement": "r²SCAN, PBEsol, RPBE and optB86b-vdW put the migration barrier from 3.34 to 3.77 eV, a spread of 11% of r²SCAN's value."}, "rates": {"about": "Each is log₁₀ of a rate in s⁻¹, as ν exp(−E/kT) with that functional's energy. ν is 11 THz, the frequency in a sine-shaped well of the limiting hop's r²SCAN height, length and mass. That leaves out the entropy and the number of equivalent hops, which can add two or more decades, and an error of 0.1 eV is 0.75 decades at 400 °C.", "one pair's passages over the highest saddle": {"100 °C": {"r²SCAN": -37.9, "PBEsol": -33.0, "RPBE": -32.1, "optB86b-vdW": -33.3}, "400 °C": {"r²SCAN": -15.2, "PBEsol": -12.5, "RPBE": -12.0, "optB86b-vdW": -12.6}, "800 °C": {"r²SCAN": -4.7, "PBEsol": -3.0, "RPBE": -2.6, "optB86b-vdW": -3.1}}}, "the lowest form, in r²SCAN": {"form": "The guest is on a site of N, 0.37 Å from its centre. Empty site: N (2.5 Å from the guest).", "guest's nearest atoms' distances, Å": {"Nb": [2.36, 2.36, 2.36, 2.56, 2.56, 2.56], "N": [3.05, 3.05, 3.06, 3.06, 3.06, 3.06]}, "guest's Bader charge, e": -1.37, "guest's Bader volume, Å³": 19.0, "guest's moment, μB": 0.0, "relaxation volume, Å³": 18.3, "atoms around the guest (x y z from it, Å)": "Nb 0.00 -2.05 1.16; Nb 1.77 1.03 1.16; Nb -1.78 1.03 1.16; Nb 0.00 -1.78 -1.84; Nb 1.54 0.89 -1.84; Nb -1.55 0.89 -1.84; N 1.49 -2.63 -0.38; N 3.03 0.02 -0.38; N -1.50 -2.63 -0.38; N 1.53 2.62 -0.38; N -3.03 0.02 -0.38; N -1.54 2.62 -0.38; N 0.00 0.00 -3.25"}, "the highest saddle, in r²SCAN": {"on a hop in which": "an atom of N moves 3.14 Å", "that atom's nearest atoms' distances, Å": {"Nb": [2.09, 2.09, 2.23, 2.24, 2.66, 2.67], "Pt": [2.11]}, "guest's nearest atoms' distances, Å": {"N": [2.11], "Nb": [2.37, 2.38, 2.43, 2.44, 2.49, 2.49]}, "guest's Bader charge, e": -0.99, "guest's Bader volume, Å³": 16.0, "guest's moment, μB": 0.0, "relaxation volume, Å³": 19.2, "atoms around the guest (x y z from it, Å)": "N 1.58 -1.40 0.00; Nb -1.66 0.78 1.50; Nb -1.65 0.78 -1.52; Nb 1.73 0.77 1.52; Nb 1.72 0.77 -1.55; Nb 0.03 -2.00 1.49; Nb 0.03 -1.99 -1.51; N 1.58 2.43 -0.01; N -1.56 2.47 -0.01; N 0.02 -0.18 2.94; N 0.02 -0.17 -2.96; N -3.04 -0.12 -0.01; N -1.45 -2.75 -0.01"}, "path": {"about": "Energies here are r²SCAN's with the quicker settings, over form A, which is the lowest with the final ones. These hops can be repeated without end, and each round advances the guest by 2.56 Å along [2 1 0] on average.", "forms": {"A": {"energy, eV": 0.0, "form": "The guest is on a site of N, 0.37 Å from its centre. Empty site: N (2.5 Å from the guest)."}, "B": {"energy, eV": 0.07, "form": "The guest is on a site of N, 0.16 Å from its centre. Empty site: N (2.8 Å from the guest)."}}, "hops": [{"from": "B", "to": "B", "in which": "an atom of N moves 3.14 Å", "top, eV": 3.69}, {"from": "B", "to": "B", "in which": "an atom of N moves 2.95 Å", "top, eV": 2.6}, {"from": "B", "to": "B", "in which": "the guest moves 2.65 Å", "top, eV": 1.08}]}, "run_times": ["r²SCAN relaxation of the perfect supercell, in our DFT code (128 atoms): 78 s on 16 vCPUs (AMD EPYC).", "r²SCAN single points at the full cutoff, on the fine mesh with a search for lower electronic states, and on the coarse mesh, in our DFT code, 8 runs (127 to 128 atoms): 35 to 86 s each on one H100.", "single points in PBEsol, RPBE, optB86b-vdW, in our DFT code, 4 runs (127 to 128 atoms): 12 to 73 s each on one H100.", "relaxations of a reference crystal or molecule in each functional, in our DFT code, 8 runs (1 to 2 atoms): 7 to 24 s each on 8 vCPUs (AMD EPYC).", "a search for forms and paths with the learned potential PET-OMat-S 1.0, which only proposes structures (127 atoms): 637 s on 8 vCPUs (AMD EPYC).", "a stretch of the search for the lowest path, which is many r²SCAN relaxations and elastic bands, in our DFT code (127 atoms): 122 s on one H100.", "a search for single sites' forms with the learned potential PET-OMat-S 1.0, which only proposes structures, 2 runs (127 to 128 atoms): 48 to 200 s each on 4 vCPUs (Intel Xeon).", "r²SCAN relaxations of one site, in our DFT code, 2 runs (127 to 128 atoms): 54 to 66 s each on 8 vCPUs (AMD EPYC)."]}